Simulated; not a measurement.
{"formula": "Gd2Hf2O7", "space_group": "C2/m", "property": "effective masses", "method": {"name": "r²SCAN without spin–orbit coupling or phonons, as the bare bands' conductivity masses, averaged over each edge's carriers at 300 K", "program": "The DFT code and BoltzTraP2 26.3.1", "known_error": "We have no test on magnets, whose masses depend strongly on the functional."}, "notes": ["A carrier's mass is the harmonic mean over directions.", "The distance to the next band is the least at one k-point, among the states within 0.1 eV of the edge.", "The moments are held in their order, which a real crystal may have lost at 300 K. Another order, even of nearly the same energy, can halve or double a heavy mass.", "Coordinates of k are in the reciprocal axes of the conventional cell.", "The remaining notes are on the crystal's structure and ground state.", "The gap in r²SCAN is typically 20 to 30% too narrow, by our tests.", "r²SCAN can choose the wrong magnetic order, or give one to a crystal that really has none."], "structure": {"cell": {"a": 6.945, "b": 9.613, "c": 5.563, "beta": 100.14}, "sites": [["Gd", "4g", 0, 0.3085, 0], ["Hf", "4i", 0.2558, 0, 0.3999], ["O", "2c", 0, 0, 0.5], ["O", "4i", 0.4417, 0, 0.7254], ["O", "8j", 0.2316, 0.1703, 0.202]], "relaxed_in": "r²SCAN", "starting_structure": "a calculated one from the Alexandria database"}, "values": {"electron_mass_mₑ": 0.57, "electron_masses_by_direction_mₑ": {"at 2° from the normal to the ab plane": 0.55, "along b": 0.56, "at 2° from a": 0.6}, "electron_density_of_states_mass_mₑ": 0.55, "effective_density_of_conduction_states_at_300_K_per_cm3": 1e+19, "conduction_bottom_at": "Γ", "distance_to_the_next_conduction_band_of_its_spin_eV": 0.52, "hole_mass_mₑ": 2.2, "hole_masses_by_direction_mₑ": {"at 6° from [10−1]": 0.97, "along b": 4.5, "at 7° from [101]": 8.3}, "hole_density_of_states_mass_mₑ": 3.1, "effective_density_of_valence_states_at_300_K_per_cm3": 1.3e+20, "valence_top_at": "zone-boundary point k = (0, 1, 0.5)", "distance_to_the_next_valence_band_of_its_spin_eV": 0.18}, "ground_state": {"method": "r²SCAN", "program": "dft", "energy_above_hull_meV_per_atom": 117, "magnetic_order": "antiferromagnetic"}, "notes_on_the_results": {"notes": ["The remaining notes are on the crystal's structure and ground state.", "The crystal lies 117 meV per atom above another structure of this formula, one from the Materials Project in space group Fd-3m."]}, "run_times": {"this_property": ["r²SCAN single point with band energies, 5 runs (11 atoms, 240 k-points, spin-polarised): from 33 s (bands at 88 k-points) to 77 s (bands at 301 k-points) on 16 vCPUs (AMD EPYC), summing to 4.7 min.", "BoltzTraP2, band interpolation and Boltzmann transport (11 atoms, 10 bands, 612 irreducible k-points): 9 s on 4 vCPUs (Intel Xeon).", "Together these used 75 vCPU-minutes."]}}